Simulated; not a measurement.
{"formula": "BaSrPbMn2Al9O20", "space_group": "P1", "property": "orbital make-up of the electronic states", "method": {"name": "r²SCAN+U (U = 1.7 eV on Mn), with Löwdin's projections of the states", "program": "our DFT code", "known_error": "In our tests on eleven compounds of Cr to Ni, VASP's U, which acts on other orbitals than our DFT code's, gave the d states 1 to 9 points more of the valence edge, in one made the lowest empty state another band's, and moved the d states' centre up by up to 0.4 eV and the anion's p down by up to 0.6 in the five where those were compared, while another choice of orbitals often changes a share by 10 to 60% of itself."}, "notes": ["Our DFT code projects the states on free atoms' orbitals, made orthogonal by Löwdin's method, and our own script averages over energy, so counts and shares are approximate.", "A shell's centre is the mean energy of the middle 80% of its filled states, over all its element's atoms, and its marks are the means around their 10% and 90% points. Its count includes its share of the bonds, so a formally empty shell has one too.", "What a shell has below the lowest energy that is counted, as in the 2s bands of N, O and F, is left out, so its count can be short.", "Energies are from the valence-band top, and states are counted down to −12 eV, or −17 for Ba 5p and Pb 6s. A shell may have gaps between its marks, so its centre is a mean and needn't be a level. Weight in a distant band can pull a mark far out, and the centre too.", "The U lowers the filled states of the shell that it acts on and raises the empty ones, so these figures depend on its size.", "The shares of the highest filled and the lowest empty state are means over any states that are degenerate with them. Those within 0.3 eV can differ, since a flatter band nearby can outweigh that state.", "The rest of the states lies in shells that aren't named, such as most elements' outer s, or in no orbital, as between the atoms. Most metals' empty p shells aren't projected on, so their neighbours' counts and shares take in part of that weight.", "The empty d shells of Ba and Sr are projected on for the shares, and not for the counts.", "The d shells of Ba and Sr are wide enough to take in part of the neighbours' states, so their weight in the filled states can be too high.", "These states are calculated without spin–orbit coupling, which would split Ba 5p and Pb 6p.", "The remaining notes are on the crystal's structure and ground state.", "In our tests on oxides, the gap in r²SCAN with a U missed measured ones by 0.5 eV on average, and was about as often too wide as too narrow.", "r²SCAN+U can choose the wrong magnetic order, or give one to a crystal that really has none."], "caution": "The crystal's structure or ground state is in some doubt; see the notes after the results.", "values": {"filled_shells": {"Ba 5p": {"electrons_per_atom": 5.9, "centre_eV": -11.27, "lower_mark_eV": -11.4, "upper_mark_eV": -10.4}, "Pb 6s": {"electrons_per_atom": 1.8, "centre_eV": -5.72, "lower_mark_eV": -7.7, "upper_mark_eV": -0.9}, "Pb 6p": {"electrons_per_atom": 0.9, "centre_eV": -3.43, "lower_mark_eV": -5.3, "upper_mark_eV": -1.5}, "Mn 3d": {"electrons_per_atom": 4.8, "centre_eV": -4.13, "lower_mark_eV": -6.4, "upper_mark_eV": -1.5}, "Al 3p": {"electrons_per_atom": 0.7, "centre_eV": -4.37, "lower_mark_eV": -6.2, "upper_mark_eV": -2.5}, "O 2p": {"electrons_per_atom": 5.2, "centre_eV": -3.34, "lower_mark_eV": -5.9, "upper_mark_eV": -1.6}}, "shares_within_0.3_eV_of_the_valence_band_top_percent": {"O 2p": 53, "Mn 3d": 42, "Al 3p": 1, "the rest": 4}, "shares_within_0.3_eV_of_the_conduction_band_bottom_percent": {"Mn 3d": 56, "O 2p": 35, "Al 3p": 2, "the rest": 7}, "shares_of_the_highest_filled_state_percent": {"O 2p": 53, "Mn 3d": 41, "Al 3p": 1, "the rest": 4}, "shares_of_the_lowest_empty_state_percent": {"Mn 3d": 56, "O 2p": 34, "Al 3p": 1, "the rest": 8}}, "structure": {"cell": {"a": 4.97, "b": 9.568, "c": 9.683, "alpha": 99.96, "beta": 104.42, "gamma": 104.9}, "sites": [["Ba", "1a", -0.0006, -0.0007, 0.0002], ["Sr", "1a", 0.0079, 0.2889, 0.7291], ["Pb", "1a", 0.9528, 0.7255, 0.2776], ["Mn", "1a", 0.1377, 0.6416, 0.6344], ["Mn", "1a", 0.4896, 0.5023, 0.4957], ["Al", "1a", 0.2467, 0.1566, 0.4288], ["Al", "1a", 0.3224, 0.4268, 0.156], ["Al", "1a", 0.3565, 0.7177, 0.017], ["Al", "1a", 0.375, 0.0196, 0.714], ["Al", "1a", 0.6172, 0.9966, 0.2889], ["Al", "1a", 0.6561, 0.2892, 0.9919], ["Al", "1a", 0.6882, 0.5778, 0.8515], ["Al", "1a", 0.744, 0.8596, 0.5744], ["Al", "1a", 0.8521, 0.3668, 0.362], ["O", "1a", 0.0231, 0.3032, 0.009], ["O", "1a", 0.0922, 0.8425, 0.6616], ["O", "1a", 0.1609, 0.4404, 0.5622], ["O", "1a", 0.1924, 0.4472, 0.3107], ["O", "1a", 0.2593, 0.1308, 0.6033], ["O", "1a", 0.2843, 0.0174, 0.2992], ["O", "1a", 0.4178, 0.6666, 0.8463], ["O", "1a", 0.4391, 0.1057, 0.8982], ["O", "1a", 0.448, 0.6966, 0.5488], ["O", "1a", 0.465, 0.6033, 0.1283], ["O", "1a", 0.5507, 0.3143, 0.4514], ["O", "1a", 0.5576, 0.4001, 0.876], ["O", "1a", 0.5693, 0.9019, 0.1095], ["O", "1a", 0.5974, 0.3347, 0.1674], ["O", "1a", 0.7108, 0.0049, 0.6985], ["O", "1a", 0.7371, 0.884, 0.3997], ["O", "1a", 0.7874, 0.5528, 0.6852], ["O", "1a", 0.7904, 0.5584, 0.4143], ["O", "1a", 0.8967, 0.1748, 0.3444], ["O", "1a", 0.9915, 0.7048, 0.99]], "relaxed_in": "r²SCAN+U (U = 1.7 eV on Mn)", "starting_structure": "a calculated one from the Materials Project"}, "ground_state": {"method": "r²SCAN+U", "program": "our DFT code", "energy_above_hull_meV_per_atom": 3, "magnetic_order": "antiferromagnetic"}, "notes_on_the_results": {"notes": ["The highest energy at which Ba 5p holds most of the states is −11.09 eV, and the next band begins 3.40 eV above that.", "The remaining notes are on the crystal's structure and ground state.", "The electrons with a U may settle in several states, and this is the lowest that a search found in this cell."]}, "run_times": {"this_property": ["Our DFT code, r²SCAN+U single point with density of states, 2 runs (68 atoms, 3×3×3 k-mesh, 252-point k-mesh for the density of states, spin-polarised): 18 to 54 min each on 16 vCPUs.", "Of these, the runs added for the analysis of the shells (methods run: r²SCAN+U) used 14 vCPU-hours.", "Of these, the runs added for the analysis of the band edges (methods run: r²SCAN+U) used 4.9 vCPU-hours.", "A calculation may also rest on runs that weren't added for it."]}}